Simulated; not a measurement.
{"formula": "FeNb2O6", "space_group": "P4_2/mnm", "property": "relaxed structure and formation energy", "method": {"name": "r²SCAN+U (U = 2.5 eV on Fe)", "program": "dft", "known_error": "On oxides and halides with a U in our tests, it missed measured formation enthalpies by 0.03 eV per atom and volumes by 1% on average. Its competing phases and elements may have used any of our builds. Put on one zero, their energies agreed within 0.13 meV per atom in nine of ten, but about one magnetic run in fifty ended in another state."}, "notes": ["A learned potential took the relaxation's first steps, and DFT finished it. No distortion of lower symmetry was looked for, except any that an order of spins or orbitals brings, so the crystal may be unstable against one.", "The energies of the metals with a U, and of O₂, F₂ and Cl₂, each have a shift that is fitted to measured formation enthalpies.", "A label such as O1 counts that element's sites, in the structure's order.", "The formation energy is relative to Fe's fitted energy, bcc Nb and O₂'s fitted energy.", "Its gap is called direct or indirect in the zone of the magnetic cell, which is twice as large as the crystal's primitive cell and folds its bands.", "In our tests on oxides, the gap in r²SCAN with a U missed measured ones by 0.5 eV on average, and was about as often too wide as too narrow.", "r²SCAN+U can choose the wrong magnetic order, or give one to a crystal that really has none."], "caution": "Some of these results are doubtful; see the notes after them.", "structure": {"cell": {"a": 4.776, "c": 9.175}, "sites": [["Fe", "2a", 0, 0, 0], ["Nb", "4e", 0, 0, 0.3305], ["O", "4f", 0.311, 0.311, 0], ["O", "8j", 0.2934, 0.2934, 0.3209]], "relaxed_in": "r²SCAN+U (U = 2.5 eV on Fe)", "before_relaxation": {"source": "a guess, made by putting other elements into another crystal's structure, and relaxing or resizing it with learned potentials", "space_group": "P4_2/mnm", "cell": {"a": 4.753, "c": 8.962}, "sites": [["Fe", "2a", 0, 0, 0], ["Nb", "4e", 0, 0, 0.3291], ["O", "4f", 0.3029, 0.3029, 0], ["O", "8j", 0.3, 0.3, 0.3358]]}}, "values": {"formation_energy_eV_per_atom": -2.694, "energy_above_hull_meV_per_atom": 24, "band_gap_eV": 1.38, "gap_is_direct": false, "least_direct_gap_eV": 1.41, "density_g_per_cm3": 5.36, "volume_Å3_per_atom": 11.62, "magnetic_order": "antiferromagnetic", "kind_of_order_is_decided_in_this_method": true, "net_moment_μB_per_formula_unit": 0.0, "dimensions_of_bonding": 3, "is_polar": false, "nearest_neighbours_Å": {"Nb–O": 1.97, "Fe–O": 2.1}, "neighbours": {"Fe": "6 O (2 at 2.10 and 4 at 2.16 Å) [FeO₆ octahedron, angles 81 to 99°]", "Nb": "6 O (2 at 1.97, 2 at 1.98 and 2 at 2.01 Å) [NbO₆ octahedron, angles 79 to 95°]", "O1": "2 Nb at 2.01 Å and 1 Fe at 2.10 Å", "O2": "2 Nb at 1.97 and 1.98 Å and 1 Fe at 2.16 Å"}, "shortest_distances_of_other_pairs_Å": {"Fe–Nb": 3.03, "Nb–Nb": 3.11}, "lowest_mixture_of_other_formulas": [{"formula": "Nb2O5", "space_group": "C2/c", "share_of_atoms": 0.583, "formation_energy_eV_per_atom": -2.995, "structure_is_from": "the Materials Project"}, {"formula": "Fe4Nb2O9", "space_group": "Cc", "share_of_atoms": 0.417, "formation_energy_eV_per_atom": -2.208, "structure_is_from": "the Materials Project"}], "energy_above_that_mixture_meV_per_atom": -27}, "measured": ["Measured on FeNb2O6 (columbite, Pbcn): band gap 2.08 eV (Fe2+ to Nb5+ charge transfer).", "Measured on FeNb2O6 (columbite, Pbcn): optical gap 2.08 eV (Fe2+ to Nb5+ charge-transfer transition).", "Measured on Nb2FeO6 (Pbcn): volume 11.47 Å³/atom (diffraction).", "Measured on Nb2FeO6 (Pbcn): volume 11.43 Å³/atom (diffraction)."], "notes_on_the_results": {"notes": ["The hull is built from a list of measured and predicted phases of these elements, in the same method. Most of those were relaxed by a learned potential and then loosely by DFT, which in a few left the potential's cell as it was. Where a further search of such a phase's structure and magnetic order ended lower and lowers the hull, that result counts.", "Through its 6 O, Fe shares edges with 2 Nb, and corners with 8 Nb. Through its 6 O, Nb shares edges with 1 Fe and 1 Nb, and corners with 4 Fe and 4 Nb (Nb–O–Nb 138°).", "The crystal lies 24 meV per atom above another structure of this formula, a measured one (COD 1008356) in space group Pbcn. That structure has a formation energy of −2.718 eV per atom and 11.6 Å³ per atom, and is listed with 36 atoms in its primitive cell. On its own mesh of k-points, that structure's gap is 1.8 eV in r²SCAN+U (a full calculation may find another magnetic order, and a gap that differs by about 1 eV).", "Occupations of the d shells' natural orbitals, out of 1 for each spin, with U = 2.5 eV on Fe: Fe, majority 1.00 × 2, 0.99 × 2, 0.98 and minority 0.95, 0.12, 0.09, 0.03 × 2.", "The electrons with a U may settle in several states, and this is the lowest that a search found in this cell."]}, "run_times": {"relaxation_and_ground_state": ["The learned potential PET-OMat, first guess at the structure, which DFT may not use (18 atoms): 9 s on 4 vCPUs (Intel Xeon).", "r²SCAN+U single point, 11 runs: from 8 s (18 atoms, 75 k-points, light settings) to 45 s (36 atoms, 32 k-points, spin-polarised, light settings) on 4 vCPUs (AMD EPYC), summing to 3.4 min.", "r²SCAN+U single point, 4 runs (36 atoms, spin-polarised): from 15 s (32 k-points, light settings) to 43 s (96 k-points) on 16 vCPUs (AMD EPYC), summing to 1.8 min.", "r²SCAN+U search for the lowest filling of the orbitals, 2 runs (spin-polarised, light settings): 31 s (36 atoms, 12 k-points) and 40 s (18 atoms, 18 k-points) on 4 vCPUs (AMD EPYC).", "r²SCAN+U relaxation (18 atoms, 75 k-points, spin-polarised, 7 steps): 13 s on 16 vCPUs (AMD EPYC).", "r²SCAN+U single point with band energies, 2 runs (36 atoms, 96 k-points, spin-polarised): 53 s (bands at 18 k-points) and 91 s (bands at 55 k-points) on 16 vCPUs (AMD EPYC).", "Together these used 89 vCPU-minutes."]}}